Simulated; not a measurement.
{"formula": "BaAl2Sb2O7", "space_group": "R32", "property": "large polarons", "method": {"name": "r²SCAN, by Fröhlich's model and Feynman's solution of it, from the band masses, the Born charges and the vibrations at Γ", "program": "dft", "known_error": "In our tests on six simple semiconductors and halides, the electrons' coupling lay within 20% of the value that follows from measurements in five (listed by Devreese, arXiv:cond-mat/0004497) and was half of it in CuCl (whose measured phonon we took from memory), and holes, edges of d or f bands and compounds of Pb, Bi or Po weren't tested."}, "notes": ["Spin–orbit coupling is left out. Where the edge is made of the p, d or f levels of Sb, it can change a mass severalfold, and the other values change with the mass.", "Masses are in electron masses, at the polar phonons' energy from each band edge, and α is the Fröhlich coupling. The model leaves out short-range forces, which can trap a carrier whatever its α.", "Here k is in the reciprocal vectors of the cell that is given.", "The remaining notes are on the crystal's structure and ground state.", "The gap in r²SCAN is typically 20 to 30% too narrow, by our tests."], "caution": "Some of these results are doubtful; see the notes after them.", "values": {"electron_frohlich_coupling": 4.03, "electron_polaron_binding_meV": 174, "electron_polaron_mass_m_e": null, "hole_frohlich_coupling": 5.2, "hole_polaron_binding_meV": 233, "hole_polaron_mass_m_e": null, "mean_longitudinal_polar_phonon_meV": 41}, "structure": {"cell": {"a": 5.461, "c": 24.014}, "sites": [["Ba", "3a", 0, 0, 0], ["Al", "6c", 0, 0, 0.4286], ["Sb", "6c", 0, 0, 0.2205], ["O", "3b", 0, 0, 0.5], ["O", "18f", -0.0001, 0.5899, 0.0691]], "relaxed_in": "r²SCAN", "starting_structure": "a calculated one from the Materials Project"}, "ground_state": {"method": "r²SCAN", "program": "dft", "energy_above_hull_meV_per_atom": 2, "magnetic_order": "none"}, "notes_on_the_results": {"notes": ["ε∞ is 3.26 and ε₀ is 8.19, and 1/ε∞ − 1/ε₀, as a mean over directions, is 0.184. The longitudinal polar modes that screen most lie between 16 and 101 meV. One mean stands for them only roughly.", "Electrons, at a point near k = (0.34, 0.34, 0): the conductivity mass is 0.89, and α uses ⟨√m⟩² = 1.2. Summed over the polar modes, α is 4.03, and with a mean phonon of 41 meV the length √(ħ/2mω) is 8.8 Å. The polaron is bound by 174 meV, and its mass is 4.7. With the band's anisotropy, the coupling is taken to add to the polaron's mass as α = 5.59 would in a round band. By direction and band, the masses run from about 0.58 to 16 or more, so one mass stands for them only roughly. The polaron's mass counts as no value, since at so strong a coupling it rises steeply with any error in α, and the carrier may trap itself.", "Holes, at Γ: the conductivity mass is 1.8, and α uses ⟨√m⟩² = 2.0. Summed over the polar modes, α is 5.20, and with a mean phonon of 41 meV the length √(ħ/2mω) is 6.7 Å. The polaron is bound by 233 meV, and its mass is 12. With the band's anisotropy, the coupling is taken to add to the polaron's mass as α = 5.91 would in a round band. By direction and band, the masses run from about 0.99 to 3.2 or more, so one mass stands for them only roughly. The polaron's mass counts as no value, since at so strong a coupling it rises steeply with any error in α, and the carrier may trap itself."]}, "run_times": {"this_property": ["r²SCAN DFPT Γ-point phonons, permittivity and Born charges with their ground state (12 atoms, 49 k-points, 49-point k-mesh for the density and further k-points of its own for the field's response): 14 s on 16 vCPUs (AMD EPYC).", "r²SCAN single point with band energies (12 atoms, 49 k-points, bands at 197 k-points): 17 s on 16 vCPUs (AMD EPYC).", "r²SCAN single point with band energies (12 atoms, 49 k-points, bands at 56 k-points): 14 s on 4 vCPUs (AMD EPYC).", "Together these used 9.2 vCPU-minutes."]}}